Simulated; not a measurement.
{"film": "amorphous InGaZnO₄ of low density (5.24 g/cm³)", "defect": "one H in an oxygen vacancy", "series": "Single H atoms in oxygen vacancies in amorphous InGaZnO₄ of low density (5.24 g/cm³), from site to site", "method": "Plane-wave PAW DFT in our DFT code, at the one k-point (¼, ¼, ¼) and at the film's own fixed lattice. r²SCAN found the structures, with the middle of a smooth cutoff at 330 eV in the searches and then at 540 eV. HSE06, DD-PBE0 and HISS are single points at those structures, at 510 eV. DD-PBE0 has 1/ε∞ = 0.307 of exact exchange, by the film's calculated ε∞, and HISS is a double range-separated hybrid. An even number of electrons was relaxed without spin, and then tested for a lower magnetic state in r²SCAN, but in the hybrids only at saddles with a narrow gap. \"HSE06, relaxed\" is no single point, but has each structure converged again in HSE06. At each charge DFT relaxed starting structures about the site, and for a full shell that stayed there a learned potential proposed more. The lowest form at the site was taken, which needn't be the lowest in the cell. Where hops were searched, it then settled, step by step, into any lower minimum that it reaches with its electrons kept, either over less than 0.2 eV or, if that minimum is no hop away, by a way no higher than its lowest hop. Values are for the settled form unless they say otherwise. Only forms with the H on metal were searched, and a hydroxyl beside trapped electrons may lie lower. Further electrons count as the defect's if a metal within 4.2 Å of the H has a good share of them, so their trap may be a new bond beside it. Some starts at −1 moved metals or an O by 1 to 3 Å to make room for one, and how fast such a form arises is unknown. The learned potential followed up only the first round of those starts, and only where that gave a new or lower form. A formation energy has the Fermi level at the conduction edge, counts O from ½O₂ and H from ½H₂ at rest, and has Kumagai and Oba's correction for a charge's images. A level (q/q′) is the Fermi level at which those charges tie. Levels are counted from the same method's conduction edge in the perfect cell, with its atoms at rest, so a negative one is in the gap and a positive one in the band. That edge is at Γ, from a 2×2×2 mesh. Electrons that spread over more than a quarter of the atoms are the band's, and give no value. Atoms' shares and charges, lengths and harmonic wavenumbers are r²SCAN's. A free energy adds the ideal gas and three modes for each atom that comes or goes, and no other change in the film's vibrations or edges. To see whether the glass itself had relaxed, each full shell's form was undone, with any missing O put back in the best of up to 25 holes. A form one hop away wasn't, and may include such a gain. It's the end of one of the lowest few hops, and others may end lower. In, Ga and Zn count as bonded to O within 2.65, 2.35 and 2.5 Å, and to H within 2.45, 2.2 and 2.25. A bond to O is broken or made if it passes that by 0.15 Å on both sides. Coordinates are in Å from the O, the vacant site, the H or the middle of two H.", "film's_making": "The film is modelled by 8 cubic, periodic and stoichiometric cells of 168 atoms, with no surface and no hydrogen of their own. A learned potential cooled each from a melt, at 10 K/ps from 1,900 to 700 K, in a swollen box that it then released, which left it less dense, with wider voids. r²SCAN relaxed the cells to zero pressure, though a cube keeps a shear stress of about 1 GPa, and aged them: it put a vacancy (neutral, and +2) or a proton at each O, or a hydride beside each metal atom, relaxed, undid that and relaxed again, and kept any form that was over 0.04 eV lower with no O–O or metal–metal bond. A wider search can still find lower ones. A sputtered or ALD film isn't made so, and its structure may differ.", "known_errors": "At 34 sites r²SCAN's search was repeated with twice the effort and another seed. Of their 60 forms, 49 kept their energy within 0.05 eV. Seven came out lower, by up to 0.4 eV (about 30% of r²SCAN's gap), and four higher, by up to 0.75. Forms in five compositions were relaxed again in cells eight times as large, in r²SCAN at the lower cutoff and with no new search. Some bare vacancies then gave their electrons to the band, and fell by 0.4 to 1.5 eV (30% of r²SCAN's gap or more), so the small cell can hold forms that a film wouldn't. They were all three neutral ones whose filled level lay within 0.3 eV of the conduction edge, three of 13 from there to 0.7, and seven of nine at +1 within 0.6, but none of 13 deeper forms. With electrons kept at the defect, 39 levels moved by 0.05 eV (root mean square; 4% of that gap), and 81 formation energies by 0.06, but 20 others, in which more than five atoms move over 0.5 Å, by 0.18 (15%). At the same structures, 16 r²SCAN levels differed in VASP by 0.04 eV, and 40 formation energies by 0.07 (root mean squares; 3 and 5% of the gap). From each method's conduction edge, 29 levels lay on average 0.57 eV higher in r²SCAN than in the RPA with G₀W₀'s edge, and 0.40 higher in HSE06 (19 and 14% of G₀W₀'s gap). DD-PBE0's and HISS's differed from the RPA's by 2 and 5% of it (root mean squares), though their gaps are 17% wider. Those tests were made before starts that rearrange the film were added at −1. With about twice the starts, that form's energy then stayed within 0.05 eV at 11 of 16 sites, fell at two, by up to 0.7 eV (about half of r²SCAN's gap), and rose at three, by up to 0.5. In cells eight times as large, 20 forms with two electrons trapped beside one H were relaxed again too. Five of the nine whose filled level lay over r²SCAN's conduction edge or within 0.3 eV of it gave them to the band, but none of 11 deeper ones. With their electrons kept, their levels moved by 0.05 eV (root mean square; 3% of r²SCAN's gap). ", "lab_check": "We found no measured thermodynamic level or formation energy of this defect in an amorphous film, so those and their trends with composition are unchecked. In crystalline ZnO, r²SCAN makes H on an O site a shallow donor, as is observed. Five of hydrogen's harmonic wavenumbers in crystalline ZnO and In₂O₃ were 5.3% from measured ones in r²SCAN (root mean square, with the stretches' anharmonicity taken out), which just misses our bar of 5%. This defect's two were 8% low and 5% high. HSE06's gap of amorphous InGaZnO₄ is 21% under measured ones, and DD-PBE0's and HISS's are 8 to 9% over.", "cell": {"atoms": "In24 Ga24 Zn24 O96", "side_Å": 13.43, "film's_density_g/cm³": 5.24}, "site": "cell 7, site 77 (InGaZn), an O that was chosen at random, apart from its cell's others", "that_O_in_the_perfect_film": {"its_metals_(and_how_many_O_each_has)": "Ga at 1.83 Å (4 O), Zn at 1.98 Å (4 O), In at 2.05 Å (4 O)", "Bader_charge_e": -1.3, "electron's_potential_energy_over_the_mean_at_O_eV": 0.33, "atoms_within_3.5_Å_xyz": "O 0.00 0.00 0.00; Ga 1.44 -1.12 0.10; Zn -1.03 -1.38 -0.98; In -0.22 2.00 -0.41; O 0.64 -2.56 -0.89; O 1.33 -2.17 1.60; O 2.93 -0.36 -0.66; O -1.36 -0.60 -2.70; O 0.99 2.11 -2.11; O -0.84 2.75 1.36; O -1.87 2.26 -1.67; Zn -0.88 1.24 -3.06; O -2.54 -2.30 -0.26"}, "cell's_gap_eV": {"r²SCAN": 1.35, "HSE06": 2.48, "DD-PBE0": 3.72, "HISS": 3.36, "HSE06, relaxed": 2.5}, "calculated_static_permittivity_in_the_correction": 10.0, "charges": [{"charge": "+1", "starting_structures": "28", "hydrogen_is": "H on metal", "hydrogen": [{"nearest_O_Å": 2.77, "its_metals": "Ga at 1.58 Å (3 O)", "Bader_charge_e": -0.4}], "from_the_chosen_site_Å": 0.13, "film's_change": {"furthest_move": "In by 1.27 Å", "move_over_0.5_Å": "1 In, 1 O and 1 Zn", "bonds_broken": "2 Zn–O", "bonds_made": "2 In–O and 2 Zn–O"}, "atoms_within_3.5_Å_xyz": "H 0.00 0.00 0.00; Ga 1.17 -1.04 0.15; Zn -1.14 -1.74 -1.07; O 0.59 -2.58 -0.83; O 2.78 -0.30 -0.46; O 1.18 -2.11 1.64; O -1.42 -0.65 -2.55; O 0.81 2.29 -1.98; O -0.74 2.73 1.35; Zn -0.98 1.22 -2.84; In -0.62 3.15 -0.65; Zn 2.66 1.65 -1.18; O -2.18 2.21 -1.62", "H's_wavenumbers_cm⁻¹": [1842, 607, 589], "formation_energy_eV": {"r²SCAN": 3.12, "HSE06": 3.32, "DD-PBE0": 3.9, "HISS": 4.0, "HSE06, relaxed": 3.37}, "of_which_the_images'_correction_in_r²SCAN_eV": 0.1, "a_lower_form_one_hop_away": {"hop": "from H on metal to a hydroxyl", "barrier_in_r²SCAN_eV": 1.49, "formation_energy_eV": {"r²SCAN": 2.58, "HSE06": 2.6, "DD-PBE0": 3.17, "HISS": 3.2, "HSE06, relaxed": 2.66}}, "to_add_for_a_free_energy_eV": {"for its H, against 0.05 bar of H₂": {"100 °C": 0.3}, "note": "Those two gases can't be in equilibrium together. In H₂, water sets a far lower potential for O, which wasn't calculated."}}, {"charge": "0", "starting_structures": "11, of which 4 gave electrons to the conduction band and 1 trapped their charge elsewhere in the film", "hydrogen_is": "H on metal", "hydrogen": [{"nearest_O_Å": 2.859, "its_metals": "Zn at 1.76 Å (3 O), In at 1.92 Å (4 O)", "Bader_charge_e": -0.45}], "trapped_electrons": {"of_the_highest_filled_level": "Ga with 3 O has 25% (and gains 0.47 e), In with 4 O has 14% (and gains 0.27 e)", "closest_of_those_metals": "Ga–In at 3.06 Å, against 3.28 in the perfect film"}, "from_the_chosen_site_Å": 0.37, "film's_change": {"furthest_move": "O by 1.76 Å", "move_over_0.5_Å": "2 O, 4 Ga and 3 Zn", "bonds_broken": "1 In–O, 2 Ga–O and 2 Zn–O", "bonds_made": "3 Ga–O and 3 Zn–O"}, "trapped_electrons'_Kohn–Sham_level_eV": {"r²SCAN": -1.12, "HSE06": -1.8, "DD-PBE0": -2.94, "HISS": -2.45, "HSE06, relaxed": -1.76}, "formation_energy_eV": {"r²SCAN": 4.46, "HSE06": 4.51, "DD-PBE0": 4.61, "HISS": 4.92, "HSE06, relaxed": 4.52}}, {"charge": "−1", "starting_structures": "105, of which 41 gave electrons to the conduction band, 8 trapped their charge elsewhere in the film and 1 went to another place or bonding", "hydrogen_is": "H on metal", "hydrogen": [{"nearest_O_Å": 2.831, "its_metals": "Zn at 1.75 Å (3 O), In at 1.88 Å (4 O)", "Bader_charge_e": -0.44}], "trapped_electrons": {"of_the_highest_filled_level": "Ga with 3 O has 22% (and gains 0.70 e), In with 4 O has 16% (and gains 0.48 e)", "closest_of_those_metals": "Ga–In at 2.66 Å, against 3.28 in the perfect film"}, "from_the_chosen_site_Å": 0.47, "film's_change": {"furthest_move": "O by 1.82 Å", "move_over_0.5_Å": "2 O, 4 Ga and 3 Zn", "bonds_broken": "1 In–O, 2 Ga–O and 2 Zn–O", "bonds_made": "3 Ga–O and 3 Zn–O"}, "atoms_within_3.5_Å_xyz": "H 0.00 0.00 0.00; Zn -0.62 -1.46 -0.76; In 0.09 1.84 -0.36; O -0.91 -0.83 -2.55; Ga 1.98 -1.97 0.62; O 0.89 -2.64 -0.81; O -0.44 2.54 1.49; O 1.32 1.78 -2.08; O -1.50 2.08 -1.69; Zn -0.42 0.98 -3.01; O -2.04 -2.49 0.14; O 3.12 -0.72 -0.39; O -3.15 0.48 1.25; O -0.36 -0.14 3.45", "H's_wavenumbers_cm⁻¹": [1456, 822, 538], "trapped_electrons'_Kohn–Sham_level_eV": {"r²SCAN": -0.78, "HSE06": -1.45, "DD-PBE0": -2.55, "HISS": -2.01, "HSE06, relaxed": -1.5}, "formation_energy_eV": {"r²SCAN": 3.88, "HSE06": 3.61, "DD-PBE0": 3.18, "HISS": 3.65, "HSE06, relaxed": 3.58}, "of_which_the_images'_correction_in_r²SCAN_eV": 0.08, "to_add_for_a_free_energy_eV": {"note": "Those two gases can't be in equilibrium together. In H₂, water sets a far lower potential for O, which wasn't calculated."}}], "level_(+1/−1)_from_the_conduction_edge_eV": {"r²SCAN": 0.38, "HSE06": 0.15, "DD-PBE0": -0.36, "HISS": -0.18, "HSE06, relaxed": 0.11}, "that_level_with_the_lower_forms_one_hop_away_eV": {"r²SCAN": 0.65, "HSE06": 0.51, "DD-PBE0": 0.01, "HISS": 0.23, "HSE06, relaxed": 0.46}, "stable_charge_at_the_conduction_edge,_before_any_hop": {"r²SCAN": "+1", "HSE06": "+1", "DD-PBE0": "−1", "HISS": "−1", "HSE06, relaxed": "+1"}, "those_methods_agree_on_it": false, "formation_energy_of_this_site's_vacancy_with_no_H,_before_any_settling_elsewhere,_by_charge_eV": {"+2": {"r²SCAN": 3.66, "HSE06": 4.07, "DD-PBE0": 5.2, "HISS": 5.16}, "0": {"r²SCAN": 3.08, "HSE06": 2.92, "DD-PBE0": 3.01, "HISS": 3.23, "HSE06, relaxed": 2.93}}, "energy_of_filling_it_from_H₂,_for_each_H,_with_electrons_at_the_conduction_edge_eV": {"from charge 0 to +1": {"r²SCAN": 0.04, "HSE06": 0.4, "DD-PBE0": 0.89, "HISS": 0.77, "HSE06, relaxed": 0.43}, "from charge +2 to +1": {"r²SCAN": -0.54, "HSE06": -0.75, "DD-PBE0": -1.3, "HISS": -1.16}}, "notes": ["At charge 0, the program warns of unconfirmed_state in HSE06 and DD-PBE0.", "At charge −1, the film doesn't go back once the defect is undone, but in r²SCAN stays 0.56 eV over where it began.", "In DD-PBE0 and HISS, the other charge is the stable one after that hop."], "note_on_the_runs": "A run of rough relaxations has up to four, with the time of all and the steps of the longest.", "run_times": ["rough r²SCAN relaxations of a search, in our DFT code, 14 runs (168 atoms): 51 to 447 s each on 8 vCPUs (AMD EPYC).", "relaxations with a learned potential, and not DFT, 2 runs (168 atoms): 7 to 8 s each on one shared H100.", "rough r²SCAN relaxations of a search, in our DFT code, 57 runs (168 atoms): 160 to 2,398 s each on 4 vCPUs (AMD EPYC, AMD EPYC 9755, Intel Xeon).", "r²SCAN relaxation and single point, in our DFT code, 6 runs (168 atoms): 235 to 962 s each on 8 vCPUs (AMD EPYC, AMD EPYC 9755, Intel Xeon).", "single points in HSE06, DD-PBE0, HISS, with the search for lower states, in our DFT code, 3 runs (168 atoms): 40 to 198 s each on one H100.", "HSE06 relaxation and single point, in our DFT code, 3 runs (168 atoms): 25 to 71 s each on one H100.", "single points in HSE06, DD-PBE0, HISS, with the search for lower states, in our DFT code, 2 runs (168 atoms): 51 to 55 s each on one H200.", "HSE06 relaxation and single point, in our DFT code, 2 runs (168 atoms): 23 to 26 s each on one H200.", "r²SCAN force constants by finite differences, in our DFT code, 3 runs (168 atoms): 184 to 398 s each on 8 vCPUs (AMD EPYC).", "the molecule O₂ in each method, in our DFT code (2 atoms): 46 s on one H200.", "the molecule H₂ in each method, in our DFT code (2 atoms): 47 s on one H200.", "r²SCAN relaxation and single point, in our DFT code (168 atoms): 15 s on one H200.", "single points in r²SCAN, HSE06, DD-PBE0, HISS, with the search for lower states, in our DFT code (168 atoms): 134 s on one H200.", "single points in HSE06, with the search for lower states, in our DFT code (168 atoms): 38 s on one H200."]}